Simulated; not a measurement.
{"formula": "Ru0.5Co0.5Si", "space_group": "P2_13", "property": "random alloy", "of": {"alloy": "Ru1-xCoxSi", "x": 0.5}, "method": {"name": "r²SCAN on a special quasirandom cell of 64 atoms, at 0 K and without the entropy of mixing", "program": "The DFT code (the second only in the runs whose times name it), and icet 4.0 for the arrangement", "known_error": "We have no test on such alloys, and in our tests on six alloys of two metals, the mixing energy missed the measured or fitted one by 17 meV per atom on average, and by 48 in Cu–Au."}, "notes": ["In our tests on metals, r²SCAN made strong magnets' moments 14% too large on average, and gave moments to many that have no magnetic order, which can also shift a mixing energy.", "The distances are means over each shared site's 13 nearest atoms.", "The formation energy is relative to hcp Ru, ferromagnetic fcc Co (lower in r²SCAN than its usual form) and diamond Si.", "Our list of phases has no other structure of this formula, so none was compared.", "r²SCAN puts the magnetic metals Cr, Fe and Co too low in energy beside many of their compounds, so one that has been made can seem unstable, most of all where that element is among its competing phases. In our tests, the formation energies of CoSb, Co₂P, Zr₂Co, HfCo₂, FeGe, FeSi and Cr₃Si lay about 0.1 to 0.2 eV per atom above measured ones, but those of Pt's alloys with Cr or Fe (CrPt₃, FePt, FePt₃ and Fe₃Pt) lay about as far below."], "values": {"mixing_energy_meV_per_atom": 24.5, "interaction_parameter_eV_per_shared_site": 0.196, "formation_energy_eV_per_atom": -0.545, "net_spin_moment_μB_per_atom": 0.22, "mean_sizes_of_spin_moments_in_atomic_spheres_μB": {"Ru": 0.13, "Co": 0.85}, "density_g_per_cm3": 7.49, "volume_Å3_per_atom": 11.98, "volume_above_vegards_law_percent": 2.2, "mean_nearest_neighbour_distances_Å": {"Ru–Ru": 2.86, "Ru–Co": 2.81, "Ru–Si": 2.48, "Co–Co": 2.76, "Co–Si": 2.44}}, "structure": {"cell": {"a": 4.577}, "sites": [[{"Ru": 0.5, "Co": 0.5}, "4a", 0.1134, 0.1134, 0.1134], ["Si", "4a", 0.4094, 0.4094, 0.4094]], "relaxed_in": "r²SCAN", "starting_structure": "one between the relaxed RuSi and CoSi, both begun in the structure of RuSi, which is a calculated one from the Materials Project"}, "ground_state": {"method": "r²SCAN", "program": "dft", "energy_above_hull_meV_per_atom": 24}, "notes_on_the_results": {"notes": ["The cell has no gap in r²SCAN, so HSE06 wasn't run.", "The mixing energy takes the end members on the cell's own k-points, and would be 24.5 meV per atom with them on their usual meshes. In our tests on small cells of metals, the k-points left errors of up to 4 meV per atom in the mixing energy.", "Neither end member was found to have moments. The cell was first relaxed without spin, and then again from 3 μB on each Co, all parallel. That ended 27.4 meV per atom lower, and gives the values. No other start was tried, so a lower state may exist. A run without spin in both builds of the DFT code puts its energy on the end members' scale, which shifts it by under 0.01 meV per atom.", "The structure is the supercell's average, in RuSi's symmetry, and the atoms lie up to 0.12 Å from its sites. A learned potential took the relaxation's first steps, and DFT finished it."]}, "run_times": {"this_property": ["r²SCAN single point, 10 runs (8 atoms): from 2 s (108 k-points, light settings) to 1.8 min (432 k-points, spin-polarised, light settings) on 4 vCPUs (AMD EPYC), summing to 3.9 min.", "r²SCAN single point, 7 runs: from 18 s (8 atoms, 1,200 k-points) to 14 min (64 atoms, 150 k-points) on 16 vCPUs, summing to 23 min.", "r²SCAN relaxation, 2 runs (8 atoms): 12 s (250 k-points, 4 steps) and 38 s (432 k-points, 5 steps) on 4 vCPUs.", "r²SCAN relaxation (64 atoms, 4×4×4 k-mesh, 6 steps): 22 min on 16 vCPUs (AMD EPYC).", "r²SCAN single point with band energies, 4 runs (8 atoms): from 7 s (250 k-points, bands at 42 k-points) to 20 s (9×9×9 k-mesh, bands at 162 k-points) on 4 vCPUs (AMD EPYC), summing to 44 s.", "r²SCAN single point with band energies (8 atoms, 9×9×9 k-mesh, bands at 508 k-points): 19 s on 16 vCPUs (AMD EPYC).", "The learned potential PET-OMat, first guess at the structure, which DFT may not use (8 atoms): 11 s on 4 vCPUs (AMD EPYC).", "The learned potential PET-MAD, relaxations of the shaken end members, with the choice of their supercell (64 atoms): 34 s on 4 vCPUs (AMD EPYC).", "icet and the learned potential PET-MAD, search for a special quasirandom structure, and its relaxation to start DFT from (64 atoms): 40 s on 4 vCPUs (AMD EPYC).", "r²SCAN single point, 3 runs (64 atoms): from 93 s (4×4×4 k-mesh) to 14 min (150 k-points, spin-polarised) on 16 vCPUs (Intel Xeon), summing to 24 min.", "r²SCAN relaxation (64 atoms, 4×4×4 k-mesh, spin-polarised, 5 steps): 16 min on 16 vCPUs (Intel Xeon).", "Together these used 23 vCPU-hours.", "Its runs, timed or not, include those on its pure end members."]}}